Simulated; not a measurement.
{"material": "amorphous As₄₂Ge₂₂Se₃₆", "family": "selector and phase-change alloys", "design": {"base": "As", "second": "Ge", "second_percent": 22, "third": "Se", "third_percent": 36, "fourth": null, "fourth_percent": 0}, "nominal_atomic_percent": {"As": 42.0, "Ge": 22.0, "Se": 36.0}, "method": "One cell of this glass, which learned potentials quenched from the melt and DFT then relaxed. One cell's values scatter about the glass's. The melts were cooled under a load, which was chosen to bring six trial glasses near their measured densities. So fast a quench leaves more disorder than a real glass has, and the composition may really crystallise or unmix. VASP then calculated the cells in r²SCAN+rVV10 at one k-point, without spin. A cell counts as relaxed if no force is over 0.15 eV/Å. A learned potential proposes how the ions follow a strain or a field, and directions in which it slides are pinned. That can leave one cell's modulus a fifth too high. The moduli are Voigt's averages, an upper bound. Neighbours are counted within 0.4 Å of the sum of their covalent radii but not across four-membered rings, and their means are over the atoms. The mean bond length averages each kind of bond's median. The formation energy is from the elements' crystals and molecules, whose runs had their own cutoff and k-meshes, with no correction. The electrons' responses are plain r²SCAN's. The spectrum is of independent electrons on a finer mesh, with the empty bands raised by HSE06's shift. Tauc's line is fitted where α is 100,000 to 400,000 per cm. The index is at 1550 nm, from that spectrum alone. The index leaves out the defects' absorption, below the Tauc gap or under 0.25 eV in r²SCAN. A nearly gapless cell's index can be a fifth from the others'.", "check_against_measurements": {"summary": "Against measurements on chalcogenide films and glasses, this method's mean error, and its root-mean-square error in a change, were: density 3% low and 4% (32 cases, and 1 with no value); Young's modulus 14% low and 20% (32 cases); index 7% high and 11% (18 cases); dielectric constant κ 4% high and 24% (8 cases, and 2 with no value); Tauc gap 22% low and 29% (27 cases). Over amorphous materials of all sorts, they were 1% high and 2% for 50 bond lengths, and 1% high and 13% for 53 coordination numbers. Between like materials the Tauc gap did no better than predicting no change. There were too few cases to judge dielectric constant κ. No formation energy or thermal conductivity was compared.", "properties": {"density": {"bar": "met", "least_change_taken_as_resolved": "10%"}, "Young's modulus": {"bar": "missed, with an error in a change of 20%, against a bar of 13% and 44% for predicting no change", "least_change_taken_as_resolved": "22%"}, "refractive index": {"bar": "missed, with an error in a change of 11%, against a bar of 3.5% and 22% for predicting no change", "least_change_taken_as_resolved": "13%"}, "mean bond length": {"bar": "missed, with an error in a change of 2.7% among films, against a bar of 2% and 22% for predicting no change", "least_change_taken_as_resolved": "4%"}, "mean coordination number": {"bar": "missed, with an error in a change of 13% (15% among films), against a bar of 10% and 69% for predicting no change", "least_change_taken_as_resolved": "17%"}}, "failed": {"Tauc gap, between like materials": "an error in a change of 29%, against a bar of 9% and 24% for predicting no change"}}, "atoms_in_the_cell": {"As": 42, "Ge": 22, "Se": 36}, "density_g_per_cm3": 4.661, "youngs_modulus_gpa": 25.149, "mean_coordination": 2.86, "mean_bond_length_angstrom": 2.445, "formation_energy_ev_per_atom": -0.042, "static_dielectric_constant": 12.794, "refractive_index": 3.326, "tauc_gap_ev": 1.12, "bulk_modulus_gpa": 19.667, "shear_modulus_gpa": 9.771, "electronic_dielectric_constant": 9.681, "hse06_gap_between_levels_at_gamma_ev": 0.974, "failures": [], "structure_from_the_learned_potential": {"cubic_cell_side_angstrom": 13.899, "positions_angstrom": {"As": [[8.798, 6.315, 8.075], [6.105, 10.574, 3.902], [0.461, 11.614, 13.351], [3.276, 5.134, 8.486], [7.838, 10.272, 13.811], [8.524, 0.595, 6.786], [12.056, 9.353, 1.479], [8.555, 11.631, 11.898], [6.138, 13.497, 9.269], [8.018, 12.477, 1.205], [1.426, 7.394, 5.715], [12.808, 6.545, 8.408], [10.066, 13.623, 9.808], [7.219, 13.419, 12.931], [9.264, 4.468, 2.872], [1.945, 4.338, 13.426], [13.517, 12.267, 6.046], [6.854, 8.469, 2.81], [3.307, 4.399, 1.587], [5.373, 11.875, 1.928], [0.356, 2.156, 5.499], [4.52, 11.606, 12.094], [0.146, 5.491, 10.259], [12.291, 0.442, 6.564], [8.552, 1.562, 12.589], [13.471, 3.931, 7.042], [2.603, 8.912, 8.994], [5.02, 6.377, 7.268], [13.547, 3.254, 3.406], [3.79, 7.578, 5.417], [1.653, 5.2, 6.624], [2.295, 6.719, 10.079], [2.625, 3.597, 5.056], [1.532, 4.931, 3.265], [6.629, 12.862, 6.917], [6.582, 11.344, 10.436], [2.415, 0.221, 3.639], [10.57, 5.477, 11.684], [10.284, 12.905, 7.466], [5.331, 10.194, 0.071], [12.836, 6.401, 12.258], [8.12, 1.139, 9.222]], "Ge": [[2.97, 12.075, 2.342], [10.781, 5.449, 9.222], [9.302, 1.661, 1.033], [5.039, 0.746, 6.304], [11.593, 1.622, 9.673], [7.112, 6.286, 11.587], [12.422, 4.773, 4.964], [1.988, 13.099, 5.854], [12.601, 8.73, 9.448], [3.877, 9.962, 4.722], [2.748, 10.029, 11.239], [9.998, 6.818, 3.072], [11.516, 10.494, 3.691], [3.531, 6.614, 12.412], [3.442, 2.648, 12.418], [5.088, 6.863, 3.383], [12.169, 7.104, 4.144], [8.944, 8.425, 9.328], [10.232, 0.005, 3.682], [0.189, 1.409, 12.394], [4.924, 4.419, 5.73], [6.516, 2.892, 12.844]], "Se": [[13.123, 12.337, 3.676], [5.198, 3.192, 10.872], [5.427, 7.91, 11.507], [10.783, 3.517, 1.26], [9.421, 11.556, 4.123], [2.15, 8.55, 13.004], [13.568, 7.685, 2.317], [12.812, 13.41, 12.913], [7.082, 5.093, 13.645], [0.76, 2.41, 0.519], [2.129, 1.205, 11.048], [12.222, 2.754, 11.661], [2.479, 12.788, 0.116], [4.867, 1.729, 0.241], [10.532, 3.256, 8.268], [10.664, 9.961, 8.811], [8.415, 7.891, 4.519], [4.697, 0.897, 3.923], [2.925, 0.759, 7.423], [12.024, 9.022, 5.529], [10.172, 3.971, 5.061], [7.305, 5.069, 9.504], [0.932, 11.544, 11.041], [9.18, 7.6, 11.704], [0.497, 9.862, 8.327], [6.128, 4.775, 3.721], [12.549, 8.72, 11.811], [2.127, 9.986, 3.107], [3.671, 6.784, 1.487], [8.031, 1.305, 2.983], [13.523, 0.704, 8.626], [10.414, 13.372, 1.124], [6.102, 2.786, 6.964], [10.115, 8.016, 1.043], [6.983, 9.628, 8.739], [3.419, 11.293, 6.614]]}}, "structure_relaxed_by_dft": {"cubic_cell_side_angstrom": 13.93, "positions_angstrom": {"As": [[9.025, 6.222, 7.884], [6.102, 10.69, 3.959], [0.23, 11.859, 13.523], [3.326, 5.197, 8.577], [7.754, 10.279, 13.697], [8.449, 0.587, 7.04], [11.997, 9.373, 1.47], [8.06, 11.608, 11.63], [5.953, 13.542, 9.488], [7.999, 12.413, 1.134], [1.433, 7.35, 5.814], [13.011, 6.336, 8.484], [10.073, 13.518, 10.053], [7.086, 13.451, 12.957], [9.267, 4.405, 2.803], [2.092, 4.577, 13.448], [13.517, 12.166, 6.095], [6.896, 8.599, 2.84], [3.434, 4.504, 1.626], [5.283, 11.935, 1.966], [0.265, 2.041, 5.468], [4.404, 11.783, 12.272], [0.287, 5.415, 10.397], [12.13, 0.246, 6.655], [8.555, 1.469, 12.519], [13.44, 3.794, 6.992], [2.72, 9.088, 9.161], [5.072, 6.491, 7.386], [13.694, 3.18, 3.355], [3.774, 7.602, 5.53], [1.677, 5.12, 6.668], [2.334, 6.849, 10.142], [2.722, 3.53, 5.095], [1.647, 4.945, 3.346], [6.508, 12.923, 7.146], [5.971, 11.206, 10.405], [2.431, 0.151, 3.772], [10.535, 5.567, 11.625], [10.134, 12.798, 7.676], [5.25, 10.218, 0.107], [12.836, 6.348, 12.32], [8.076, 0.999, 9.518]], "Ge": [[2.878, 12.031, 2.461], [10.878, 5.342, 9.184], [9.368, 1.545, 0.935], [4.947, 0.765, 6.467], [11.548, 1.544, 9.746], [7.256, 6.434, 11.397], [12.47, 4.647, 4.884], [1.94, 13.08, 5.965], [12.793, 8.601, 9.461], [3.923, 9.986, 4.895], [2.642, 10.208, 11.435], [10.044, 6.769, 2.99], [11.51, 10.406, 3.753], [3.713, 6.784, 12.35], [3.55, 2.839, 12.426], [5.177, 6.957, 3.501], [12.263, 6.996, 4.051], [9.047, 8.499, 8.777], [10.373, 13.836, 3.546], [0.257, 1.625, 12.4], [4.926, 4.508, 5.818], [6.637, 2.992, 12.79]], "Se": [[13.143, 12.24, 3.703], [5.295, 3.277, 10.834], [5.579, 8.083, 11.301], [10.819, 3.45, 1.194], [9.498, 11.576, 4.237], [2.26, 8.6, 13.15], [13.584, 7.739, 2.205], [12.771, 13.779, 13.01], [7.22, 5.235, 13.481], [0.752, 2.763, 0.456], [2.214, 1.341, 11.111], [12.35, 2.933, 11.518], [2.127, 13.027, 0.431], [4.968, 1.921, 0.222], [10.466, 3.125, 8.316], [10.967, 9.905, 8.709], [8.556, 7.981, 4.46], [4.75, 0.711, 4.076], [2.788, 0.786, 7.497], [12.025, 8.859, 5.519], [10.189, 3.867, 4.971], [7.417, 5.154, 9.35], [0.706, 11.602, 11.194], [9.3, 7.714, 11.422], [0.588, 9.872, 8.364], [6.252, 4.874, 3.855], [12.754, 8.663, 11.851], [2.107, 9.954, 3.349], [3.863, 6.879, 1.536], [8.093, 1.185, 2.882], [13.442, 0.608, 8.648], [10.38, 13.178, 0.96], [5.959, 2.821, 7.159], [10.122, 7.97, 0.946], [7.351, 9.701, 7.974], [3.437, 11.351, 6.785]]}}, "run_times": ["melt and quench on a learned NEP in LAMMPS, and an anneal on PET-MAD-S 1.6, 6 runs (100 atoms): 776 to 1,166 s each on 4 vCPUs (AMD EPYC, Intel Xeon).", "r²SCAN+rVV10 relaxation in VASP, 6 runs (100 atoms): 455 to 1,292 s each on 16 vCPUs (AMD EPYC).", "r²SCAN response to a field in VASP, 4 runs (100 atoms): 2,338 to 3,062 s each on 16 vCPUs (AMD EPYC).", "r²SCAN+rVV10 force constants in VASP, 4 runs (100 atoms): 363 to 616 s each on 16 vCPUs (AMD EPYC, Intel Xeon).", "r²SCAN+rVV10 elastic constants in VASP, 6 runs (100 atoms): 990 to 4,188 s each on 16 vCPUs (AMD EPYC).", "HSE06 levels in VASP, 4 runs (100 atoms): 161 to 226 s each on 16 vCPUs (AMD EPYC, Intel Xeon).", "r²SCAN optical spectrum in VASP, 4 runs (100 atoms): 427 to 1,374 s each on 16 vCPUs (AMD EPYC, Intel Xeon)."]}